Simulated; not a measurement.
{"formula": "Rb2SiF6", "space_group": "Fm-3m", "property": "relaxed structure and formation energy", "method": {"name": "r²SCAN", "program": "dft", "known_error": "On oxides and halides in our tests, it missed measured formation enthalpies by 0.07 eV per atom and volumes by 1% on average. Its competing phases and elements may have used one too. Put on one zero, their energies agreed within 0.13 meV per atom in nine of ten, but about one magnetic run in fifty ended in another state."}, "notes": ["A learned potential took the relaxation's first steps, and DFT finished it. No distortion of lower symmetry was looked for, except any that an order of spins or orbitals brings, so the crystal may be unstable against one.", "The hull is built from a list of measured and predicted phases of these elements, in the same method. Most of those were relaxed by a learned potential and then loosely by DFT, which in a few left the potential's cell as it was.", "The formation energy is relative to bcc Rb, diamond Si and F₂ molecules.", "The gap of a halide in r²SCAN is typically 25 to 35% too narrow, by our tests."], "structure": {"cell": {"a": 8.406}, "sites": [["Rb", "8c", 0.25, 0.25, 0.25], ["Si", "4a", 0, 0, 0], ["F", "24e", 0.202, 0, 0]], "relaxed_in": "r²SCAN", "before_relaxation": {"source": "a calculated one from the Materials Project", "space_group": "Fm-3m", "cell": {"a": 8.353}, "sites": [["Rb", "8c", 0.25, 0.25, 0.25], ["Si", "4a", 0, 0, 0], ["F", "24e", 0.2038, 0, 0]]}}, "values": {"formation_energy_eV_per_atom": -3.42, "energy_above_hull_meV_per_atom": 0, "cohesive_energy_eV_per_atom": 4.69, "band_gap_eV": 8.28, "gap_is_direct": true, "least_direct_gap_eV": 8.28, "density_g_per_cm3": 3.5, "volume_Å3_per_atom": 16.5, "magnetic_order": "none", "dimensions_of_bonding": 3, "is_polar": false, "nearest_neighbours_Å": {"Si–F": 1.7, "Rb–F": 3.0}, "neighbours": {"Rb": "12 F at 3.00 Å [distorted RbF₁₂ cuboctahedron]", "Si": "6 F at 1.70 Å [SiF₆ octahedron]", "F": "1 Si at 1.70 Å and 4 Rb at 3.00 Å"}, "shortest_distances_of_other_pairs_Å": {"Rb–Si": 3.64}, "lowest_mixture_of_other_formulas": [{"formula": "Rb3SiF7", "space_group": "P4/mbm", "share_of_atoms": 0.815, "formation_energy_eV_per_atom": -3.325, "structure_is_from": "the Materials Project"}, {"formula": "SiF4", "space_group": "I-43m", "share_of_atoms": 0.185, "formation_energy_eV_per_atom": -3.381, "structure_is_from": "the Materials Project"}], "energy_above_that_mixture_meV_per_atom": -85}, "measured": ["The measured highest infrared-active phonon that isn't an LO mode is 732 cm⁻¹, by infrared absorption, on a powder (Butucelba, thesis, 1971).", "Measured: density 3.332 g/cm³ (293 K).", "Measured: density 3.33 g/cm³.", "Measured: formation enthalpy -678.4 kcal/mol (298 K).", "Measured: formation enthalpy -678.4 kcal/mol, or -3.269 eV/atom (298 K)."], "notes_on_the_results": {"notes": ["Another structure of this formula, one built by analogy with a form of Rb₂GeF₆, in space group P6_3mc, lies 3 meV per atom above the crystal, which counts as a tie, and its volume is about 5% smaller.", "The relaxed crystal is itself among the listed phases, one from the Materials Project, and the Materials Project or the COD lists a sample in its space group.", "No moments survive from a start with parallel spins.", "The band gap is direct, at Γ."]}, "run_times": {"relaxation_and_ground_state": ["r²SCAN single point, 2 runs (9 atoms): 6 s (4×4×4 k-mesh, spin-polarised) and 6 s (7×7×7 k-mesh) on 4 vCPUs (AMD EPYC).", "r²SCAN relaxation (9 atoms, 4×4×4 k-mesh, 2 steps): 6 s on 4 vCPUs (AMD EPYC).", "r²SCAN single point with band energies, 2 runs (9 atoms, 4×4×4 k-mesh): 4 s (bands at 2 k-points) and 5 s (bands at 32 k-points) on 4 vCPUs (AMD EPYC).", "Together these used 1.8 vCPU-minutes."]}}